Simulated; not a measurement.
{"formula": "YFeC2", "space_group": "Cc", "property": "magnetic ground state among collinear orders", "method": {"name": "r²SCAN", "program": "dft", "known_error": "On metals of V to Ni other than oxides and halides in our tests, it told rightly whether a magnet has a net moment or is an antiferromagnet in 82 of 96, made strong magnets' net moments 14% too large on average, and gave moments to 13 of 22 that have no magnetic order. Its competing phases and elements may have used any of our builds. Put on one zero, their energies agreed within 0.13 meV per atom in nine of ten, but about one magnetic run in fifty ended in another state."}, "notes": ["The moments are spins alone, and a site's is that within a sphere whose radius is about 0.4 of its atom's shortest bond.", "r²SCAN puts the magnetic metals Cr, Fe and Co too low in energy beside many of their compounds, so one that has been made can seem unstable, most of all where that element is among its competing phases.", "Plain r²SCAN's moments in the antiferromagnetic metals that we tested were about right where the measured ones are large, but 1 to 2 μB too high where those are about 2 μB or less. Plain r²SCAN also gives moments, small or large, to many metals that have no magnetic order."], "caution": "Some of these results are doubtful; see the notes after them.", "structure": {"cell": {"a": 5.218, "b": 5.221, "c": 7.378, "beta": 101.25}, "sites": [["Y", "4a", 0, 0.0734, 0], ["Fe", "4a", 0.0432, 0.4407, 0.7063], ["C", "4a", 0.3185, 0.1917, 0.7846], ["C", "4a", 0.4727, 0.073, 0.9406]], "relaxed_in": "r²SCAN", "starting_structure": "a calculated one from the Alexandria database"}, "values": {"magnetic_order": "antiferromagnetic", "kind_of_order_is_decided_in_this_method": true, "net_moment_μB_per_formula_unit": 0.0, "site_moments_μB": {"Fe": [1.55, -1.55]}, "list_of_orders": [{"order": "the ground state's order (spins opposed in none of the other Fe–Fe pairs at 3.69 Å, none of the bridged Fe–Fe pairs at 3.69 Å, all of the Fe–Fe pairs at 3.75 Å and 1/3 at 5.21 Å)", "energy_meV_per_magnetic_atom": -77}, {"order": "spins opposed in all of the other Fe–Fe pairs at 3.69 Å, all of the bridged Fe–Fe pairs at 3.69 Å, all of the Fe–Fe pairs at 3.75 Å and none at 5.21 Å", "energy_meV_per_magnetic_atom": -70}, {"order": "spins opposed in none of the other Fe–Fe pairs at 3.69 Å, all of the bridged Fe–Fe pairs at 3.69 Å, half of the Fe–Fe pairs at 3.75 Å and 5/6 at 5.21 Å", "energy_meV_per_magnetic_atom": -64}, {"order": "parallel spins", "energy_meV_per_magnetic_atom": 0}]}, "ground_state": {"method": "r²SCAN", "program": "dft", "energy_above_hull_meV_per_atom": 23}, "notes_on_the_results": {"notes": ["By their coarse meshes of k-points, the list's energies can be several meV off.", "Spins are parallel out to 3.69 Å, and opposed in all of the Fe–Fe pairs at 3.74 Å and in all at 4.54 Å. The spins form alternating (001) layers, 3.6 Å apart.", "This is the lowest state found from 18 collinear starts. The list's distances and energies, per Fe, are from rougher runs with fewer k-points, on the structure relaxed from parallel spins. With the two compared states relaxed and with the full k-points, this state lies 85 meV per Fe below parallel spins. The list leaves out further states, from −60 up."]}}